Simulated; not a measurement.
{"formula": "Mg2SeS", "space_group": "I-42d", "property": "lattice thermal conductivity", "of": {"temperature_K": 300}, "method": {"name": "the phonons' Boltzmann equation with three-phonon, four-phonon and isotope scattering, and wave-like tunnelling between branches, on forces from r²SCAN", "program": "The DFT code, phono3py 4.13 and FourPhonon 1.3, with our own scripts for the force constants", "known_error": "In our test of r²SCAN near 300 K on 44 crystals that are bonded in three dimensions, it lay typically 13% above single crystals' measured values and 50% above polycrystals', and one in ten was off by a factor of 2."}, "notes": ["Se and S are ordered here on sites with like surroundings, over which a real sample may mix them at random. The conductivity is the ordered model's. Scattering by disorder is left out, so the disordered alloy's may be several times lower, above all where it mixes unlike masses.", "The conductivity is a mean over directions, for the perfect lattice as it is at 0 K, whether or not that survives to this temperature.", "The force constants were fitted to the forces in 140 randomly displaced supercells, with Born charges found by perturbation theory with r²SCAN.", "The strongest bonds set the cubic forces' share, which says little of a loosely held atom.", "The carriers' medians are weighted by the heat that each mode carries, and that of the free path needn't be the product of the other two. These medians follow whichever modes still carry the heat, so more scattering can raise them.", "Branches are counted from the lowest at each wavevector.", "The phonons' mesh has 1,210 wavevectors, and a listed mode's share of the heat is that of all its equivalent wavevectors together. The modes nearest Γ also stand for the longer waves that the mesh misses, so their shares, and those of the lowest frequencies, depend on the mesh.", "Tunnelling between branches is in the conductivity, and is left out of the shares of the heat and of the medians.", "The grains' walls are taken to scatter every phonon. The values by axis within one grain include tunnelling.", "Wavevectors q are in the reciprocal axes of the conventional cell.", "The remaining notes are on the crystal's structure and ground state.", "The gap in r²SCAN is typically 20 to 30% too narrow, by our tests."], "structure": {"cell": {"a": 5.806, "c": 11.587}, "sites": [["Mg", "8d", 0.266, 0.25, 0.125], ["Se", "4a", 0, 0, 0], ["S", "4b", 0, 0, 0.5]], "relaxed_in": "r²SCAN", "starting_structure": "a calculated one from the Alexandria database"}, "values": {"conductivity_W_per_m_K": 14, "conductivity_by_axis_W_per_m_K": {"a": 14, "b": 14, "c": 14}, "isotopically_pure_conductivity_W_per_m_K": 15, "conductivity_in_100_nm_grains_W_per_m_K": 6.9, "conductivity_by_axis_within_one_100_nm_grain_W_per_m_K": {"a": 7.0, "b": 7.0, "c": 6.8}, "frequency_below_which_heat_is_carried_in_100_nm_grains_cm-1": {"50%": 71, "90%": 158}, "percent_of_heat_by_the_lowest_three_branches_in_100_nm_grains": 59, "lattice_thermal_diffusivity_mm2_per_s": 9.3, "isochoric_heat_capacity_MJ_per_m3_K": 1.52, "heat_carriers": {"median_free_path_nm": 100, "median_speed_km_per_s": 2.8, "median_lifetime_ps": 36, "percent_of_heat_capacity_that_carries_half_the_heat": 1.5}, "frequency_below_which_heat_is_carried_cm-1": {"50%": 52, "90%": 130}, "percent_of_heat_by_frequency_cm-1": {"0 to 20": 10, "20 to 40": 23, "40 to 60": 26, "60 to 80": 17, "80 to 100": 7, "100 to 120": 5, "120 to 140": 4, "140 to 160": 3, "over 160": 5}, "percent_of_heat_by_branch": {"1": 27, "2": 30, "3": 20, "4": 3, "5": 4, "6": 4, "7 to 24": 13}, "modes_that_carry_the_most_heat": [{"branch": 3, "at": "q = (1/11, 0, 1/5)", "equivalent_wavevectors": 8, "frequency_cm-1": 43, "speed_km_per_s": 5.3, "lifetime_ps": 81, "percent_of_heat": 3.7}, {"branch": 3, "at": "q = (1/11, 0, 0)", "equivalent_wavevectors": 4, "frequency_cm-1": 26, "speed_km_per_s": 5.0, "lifetime_ps": 150, "percent_of_heat": 3.3}, {"branch": 1, "at": "q = (1/11, 0, 0)", "equivalent_wavevectors": 4, "frequency_cm-1": 15, "speed_km_per_s": 2.9, "lifetime_ps": 400, "percent_of_heat": 3.0}, {"branch": 2, "at": "q = (1/11, 0, 0)", "equivalent_wavevectors": 4, "frequency_cm-1": 17, "speed_km_per_s": 3.2, "lifetime_ps": 320, "percent_of_heat": 2.9}, {"branch": 3, "at": "q = (1/11, 1/11, 0)", "equivalent_wavevectors": 4, "frequency_cm-1": 40, "speed_km_per_s": 5.3, "lifetime_ps": 87, "percent_of_heat": 1.9}, {"branch": 2, "at": "q = (1/11, 0, 1/5)", "equivalent_wavevectors": 8, "frequency_cm-1": 27, "speed_km_per_s": 3.4, "lifetime_ps": 86, "percent_of_heat": 1.6}, {"branch": 3, "at": "q = (1/11, 1/11, 1/5)", "equivalent_wavevectors": 8, "frequency_cm-1": 56, "speed_km_per_s": 5.5, "lifetime_ps": 36, "percent_of_heat": 1.6}, {"branch": 2, "at": "q = (2/11, 1/11, 1/5)", "equivalent_wavevectors": 16, "frequency_cm-1": 34, "speed_km_per_s": 2.8, "lifetime_ps": 82, "percent_of_heat": 1.5}], "heat_capacity_weighted_anharmonic_linewidth_percent_of_frequency": 0.71, "cubic_forces_at_classical_thermal_displacements_percent_of_harmonic": 21, "four_phonon_percent_of_heat_carrying_phonons_scattering": 9, "tunnelling_percent_of_conductivity": 1}, "ground_state": {"method": "r²SCAN", "program": "dft", "energy_above_hull_meV_per_atom": 22, "magnetic_order": "none"}, "notes_on_the_results": {"notes": ["The conductivity would be 10% higher without four-phonon scattering, and 2% lower in the relaxation-time approximation.", "Our own correction for the longest sound waves, which phono3py's mesh samples poorly, gives 10% of the conductivity.", "By the fitted force constants, the lowest optical mode at Γ is 97 cm⁻¹, moving the atoms mostly perpendicular to c, with 66% of its kinetic energy on Se and 28% on Mg; and the lowest mode of the waves that double the cell, at q = (1/2, 1/2, 0), is 64 cm⁻¹, with 69% of its kinetic energy on Se and 25% on Mg. A mode can be low because its atoms are heavy, so these shares needn't show which atom is held most loosely.", "A separate calculation of its harmonic spectrum, by frozen waves, found no imaginary mode at its own wavevectors."]}, "run_times": {"this_property": ["Drawing of randomly displaced supercells: 1 s on 4 vCPUs (AMD EPYC).", "r²SCAN single point, 80 runs: from 8 s (32 atoms, 12 k-points) to 22 s (40 atoms, 9 k-points) on 16 vCPUs (AMD EPYC), summing to 18 min.", "r²SCAN single point, 64 runs: from 12 s (24 atoms, 9 k-points) to 29 s (40 atoms, 6 k-points) on 4 vCPUs (AMD EPYC), summing to 22 min.", "r²SCAN DFPT permittivity and Born charges with their ground state (8 atoms, 75 k-points, further k-points of its own for the field's response): 45 s on 4 vCPUs (AMD EPYC).", "phono3py and FourPhonon, phonon Boltzmann transport with three-phonon scattering and randomly sampled four-phonon processes, after a fit of force constants to given forces (8 atoms, 1,210 three-phonon q-points): 3.1 min on 16 vCPUs (AMD EPYC).", "Together these used 7.1 vCPU-hours."]}}